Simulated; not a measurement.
{"formula": "V2RhGa", "space_group": "I4/mmm", "property": "magnetic ground state among collinear orders", "method": {"name": "r²SCAN", "program": "dft", "known_error": "On metals of V to Ni other than oxides and halides in our tests, it told rightly whether a magnet has a net moment or is an antiferromagnet in 82 of 96, made strong magnets' net moments 14% too large on average, and gave moments to 13 of 22 that have no magnetic order. Its competing phases and elements may have used any of our builds. Put on one zero, their energies agreed within 0.13 meV per atom in nine of ten, but about one magnetic run in fifty ended in another state."}, "notes": ["The moments are spins alone, and a site's is that within a sphere whose radius is about 0.4 of its atom's shortest bond.", "A label such as V1 counts that element's sites, in the structure's order.", "Plain r²SCAN's moments in the antiferromagnetic metals that we tested were about right where the measured ones are large, but 1 to 2 μB too high where those are about 2 μB or less. Plain r²SCAN also gives moments, small or large, to many metals that have no magnetic order."], "caution": "Some of these results are doubtful; see the notes after them.", "structure": {"cell": {"a": 4.14, "c": 12.553}, "sites": [["V", "4c", 0, 0.5, 0], ["V", "4e", 0, 0, 0.1194], ["Rh", "4d", 0, 0.5, 0.25], ["Ga", "4e", 0, 0, 0.3702]], "relaxed_in": "r²SCAN", "starting_structure": "a calculated one from the Alexandria database"}, "values": {"magnetic_order": "antiferromagnetic", "kind_of_order_is_decided_in_this_method": true, "net_moment_μB_per_formula_unit": 0.0, "site_moments_μB": {"V1": [0.58, -0.58]}, "list_of_orders": [{"order": "the ground state's order (spins opposed in all of the V1–V1 pairs at 2.92 Å and all at 6.30 Å)", "energy_meV_per_magnetic_atom": -16.5}, {"order": "spins opposed in all of the V1–V1 pairs at 2.92 Å and none at 6.30 Å", "energy_meV_per_magnetic_atom": -12.7}, {"order": "no moments", "energy_meV_per_magnetic_atom": 0}]}, "ground_state": {"method": "r²SCAN", "program": "dft", "energy_above_hull_meV_per_atom": 8}, "notes_on_the_results": {"notes": ["By their coarse meshes of k-points, the list's energies can be several meV off.", "Spins are opposed in all of the V1–V1 pairs at 2.93 Å and in none at 4.14 Å. The spins form alternating (101) layers, 2.0 Å apart.", "This is the lowest state found from ten collinear starts. The list's distances and energies, per magnetic atom, are from rougher runs with fewer k-points, on the structure relaxed from parallel spins. With the two compared states relaxed and with the full k-points, this state lies 17.1 meV per magnetic atom below the state without moments. The atoms that count as magnetic here are half of the V."]}}